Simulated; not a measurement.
{"material": "amorphous SiO₂/largely crystalline HfO₂ with an oxide layer of 75% Nd and 25% Mo", "family": "dipole layers between amorphous silica and largely crystalline hafnia", "design": {"dopant": "Nd", "codopant": "Mo", "share": 25}, "added_cations_1e14_per_cm2": {"Mo": 1.81, "Nd": 5.44}, "method": "Learned potentials made this structure. NEP89 quenched the two films, and PET-MAD relaxed them, and then, with every mass set to 25 u, melted the middle of the stack at 5000 K, held it at 3200 K for 4.5 ps, cooled it to 1400 K in 9 ps and then to 100 K, and relaxed it. r²SCAN in our DFT code at 500 eV (PAW, Γ point, dipole correction) then relaxed it for up to 12 steps, towards 0.12 eV/Å. Atoms tagged 0 stayed where the potentials put them, and those tagged 2 moved as one body. The undoped stacks' and crystalline oxides' values were calculated beforehand in our DFT code, with the same PAW files. A threshold shift is the vacuum step of a blank, which is the same stack with a layer of HfO₂, less this stack's. The learned potential is poor for open 4f shells, so it melted La in place of Nd, and only the DFT relaxation tells the two apart. There Nd is trivalent, with its 4f electrons held in the core, so their levels are left out of the gap.", "check_against_measurements": "This method missed its check: for six elements, differences between mean shifts were 0.32 V off, where 0.25 was allowed and predicting no change gives 0.44. That supports a large change's direction, and not its size. The other quantities are unchecked. No measured shift was compared for Mo. No measured shift was compared for Nd.", "limits": "There is no silicon channel, gate metal or fixed charge, and the layer was put at the interface by hand. The potentials have no explicit long-range electrostatics. PET-MAD's energies favour large dipoles more than r²SCAN's do, so it probably exaggerates differences between layers. The slab's free faces can set its gap. The melt's height is fixed by an assumed volume for each oxide, which the added thickness mostly repeats.", "note": "This is one small glass. Its step scatters from glass to glass by 0.6 to 1.2 V, depending on the layer, so only the mean of many is a prediction. A state's shares are as our DFT code divides it among the atoms, and another division would give other shares.", "caution": "Some of these results are doubtful; see the notes after them.", "zero_of_the_shifts": "The blank only adds HfO₂ to HfO₂, which should shift nothing, yet its vacuum step lies 0.26 ± 0.05 V from that of the stack with no layer, for an unknown cause. So the zero of these shifts is unsure by about that much, and those from the blank were mostly more negative than the measured ones.", "threshold_shift_of_all_cells_V": {"mean": -0.444, "standard_error": 0.076, "cells": 126, "mean_from_the_stack_with_no_layer": -0.181}, "r2SCAN": {"vacuum_step_hafnia_less_silica_eV": -1.199, "slab_gap_eV": 2.812, "highest_filled_state_shares": {"Si": 0.01, "O": 0.95, "Hf": 0.02, "Mo": 0.0, "Nd": 0.02}, "lowest_empty_state_shares": {"Si": 0.01, "O": 0.37, "Hf": 0.0, "Mo": 0.59, "Nd": 0.02}, "threshold_shift_V": -0.714, "largest_force_left_eV_per_angstrom": 0.117, "dopants": {"Mo": {"effective_coordination_number": 4.28, "oxygen_bond_angstrom": 1.81, "share_of_its_oxygens_on_Si": 0.22, "share_of_its_oxygens_on_Hf": 0.11}, "Nd": {"effective_coordination_number": 5.49, "oxygen_bond_angstrom": 2.378, "share_of_its_oxygens_on_Si": 0.34, "share_of_its_oxygens_on_Hf": 0.45}}, "Si_O_Si_bridges": 42, "oxygens_on_one_Si": 11, "O_O_bonds": 0}, "structure_from_the_learned_potentials": {"cell_angstrom": [10.5, 10.5, 30.0], "elements": "Si Si O O O O Si Si O Si Si Si O O Si O O O O O Si Si Si O Si Si O O Si Si O Si O O O O O Si Si O O O O O O O O O O O Si O Si O O O Si O O O Si O O O O O O O O Si Si O O O O O O O O Hf Hf O Hf Hf O O Hf O O Hf Hf O O O Hf O O O O O O O Hf O O Hf Hf Hf Hf O O Hf Hf O O O Hf Hf O O O O O O Hf O O Hf Hf O O O O Hf O O Hf O O O Hf O Hf O O O Mo O O O Nd O O O O O O O O Nd O Nd Nd Mo O Nd Nd", "tags": "01010001011101111101010101100000111011110001101110110101101000011001101012222211222222211221121212121111111222211221222111212212121221111122111111111111111111111111111", "positions_angstrom": [[0.085, 1.847, 6.393], [0.99, 8.034, 9.306], [5.733, 1.923, 9.055], [3.035, 5.04, 11.834], [9.48, 2.924, 5.762], [9.494, 8.159, 6.333], [8.336, 3.964, 6.388], [9.239, 8.028, 14.372], [6.788, 7.422, 6.103], [3.249, 3.481, 11.468], [6.8, 1.233, 10.039], [2.369, 8.897, 12.05], [6.843, 3.628, 5.814], [6.081, 8.202, 12.0], [5.28, 8.99, 10.834], [2.152, 5.442, 14.284], [3.759, 9.366, 11.348], [9.69, 8.933, 13.072], [8.656, 5.58, 6.284], [8.896, 8.445, 10.598], [0.212, 9.227, 6.684], [9.701, 4.675, 11.29], [4.4, 2.756, 8.66], [9.037, 3.722, 12.412], [8.275, 7.118, 6.765], [8.91, 7.051, 9.759], [1.019, 8.75, 10.849], [4.267, 8.167, 5.321], [3.259, 9.254, 6.072], [3.869, 7.798, 8.44], [1.657, 8.867, 5.96], [5.261, 3.991, 6.075], [6.726, 3.21, 13.735], [8.61, 5.786, 10.724], [10.438, 7.081, 14.781], [4.216, 2.88, 5.45], [5.331, 6.551, 14.047], [5.829, 2.208, 12.787], [6.275, 7.72, 13.533], [3.717, 3.408, 9.927], [1.594, 2.156, 5.844], [10.28, 0.24, 6.197], [2.362, 7.375, 8.868], [4.942, 7.963, 9.629], [8.765, 8.931, 15.668], [8.092, 7.309, 8.385], [8.286, 1.547, 9.434], [1.952, 2.61, 11.666], [7.826, 7.295, 13.898], [3.715, 9.208, 7.642], [8.374, 3.254, 13.816], [9.982, 0.366, 11.344], [5.203, 6.975, 6.0], [0.09, 7.833, 18.963], [8.313, 3.641, 7.969], [6.234, 10.199, 10.287], [9.892, 9.323, 11.524], [0.012, 2.103, 7.994], [10.462, 6.811, 9.321], [4.516, 6.73, 7.44], [3.172, 1.799, 6.121], [5.078, 5.465, 5.375], [3.427, 1.845, 7.732], [0.466, 5.441, 11.995], [9.977, 3.655, 10.043], [3.462, 0.288, 5.564], [4.916, 3.97, 7.687], [4.513, 3.059, 12.431], [6.746, 1.919, 11.503], [9.313, 2.744, 8.862], [1.919, 5.809, 12.724], [0.502, 9.185, 8.302], [8.144, 9.458, 21.061], [4.265, 4.277, 22.866], [1.788, 2.522, 24.624], [4.597, 6.027, 24.677], [9.847, 2.52, 24.678], [1.788, 6.024, 24.624], [2.595, 4.356, 19.013], [8.202, 4.447, 16.842], [3.154, 9.524, 23.15], [7.037, 9.525, 24.622], [5.742, 7.773, 24.252], [0.491, 4.269, 24.253], [4.265, 0.775, 22.867], [1.737, 7.774, 22.665], [0.49, 7.77, 24.252], [6.0, 8.996, 14.538], [1.147, 3.631, 16.532], [0.493, 0.77, 24.253], [8.405, 9.523, 23.15], [6.463, 5.252, 16.491], [2.864, 6.031, 20.971], [9.517, 0.771, 22.866], [3.793, 2.632, 19.11], [6.987, 7.77, 22.665], [0.895, 0.957, 15.911], [1.788, 9.522, 24.624], [9.282, 6.034, 17.248], [7.039, 6.025, 24.625], [8.094, 6.058, 20.992], [2.828, 9.556, 20.946], [6.691, 4.465, 20.562], [0.336, 6.102, 20.82], [7.859, 2.518, 20.854], [9.405, 6.118, 19.356], [1.393, 4.325, 20.6], [3.154, 6.026, 23.151], [5.74, 0.773, 24.253], [4.596, 9.523, 24.677], [7.035, 2.522, 24.622], [1.565, 7.795, 20.546], [9.417, 9.466, 19.49], [9.848, 6.021, 24.675], [1.737, 4.273, 22.667], [3.701, 0.416, 15.744], [8.404, 2.52, 23.152], [8.405, 6.021, 23.15], [4.594, 2.526, 24.679], [5.63, 9.439, 20.556], [2.897, 2.547, 20.986], [5.184, 4.117, 19.287], [9.515, 4.269, 22.867], [6.48, 1.37, 15.928], [3.154, 2.525, 23.15], [6.987, 0.772, 22.666], [0.323, 2.488, 20.824], [5.74, 4.274, 24.254], [9.348, 2.509, 19.369], [6.985, 4.274, 22.668], [7.904, 4.507, 18.985], [1.737, 0.775, 22.666], [9.516, 7.772, 22.863], [6.639, 7.728, 20.501], [10.385, 4.283, 19.148], [2.756, 7.639, 18.923], [6.787, 0.6, 20.521], [2.581, 0.956, 18.858], [4.266, 7.775, 22.864], [9.847, 9.52, 24.677], [1.469, 0.757, 20.543], [3.604, 5.859, 16.983], [4.002, 5.978, 19.074], [5.281, 1.351, 19.518], [5.466, 7.445, 18.694], [7.968, 0.43, 18.917], [5.377, 0.121, 15.384], [8.797, 4.272, 14.968], [3.676, 2.683, 17.037], [5.516, 6.084, 20.79], [4.101, 9.6, 18.773], [2.588, 2.651, 14.473], [0.336, 9.524, 20.884], [5.409, 0.867, 13.577], [8.046, 7.84, 18.987], [5.688, 9.609, 16.942], [1.847, 9.988, 13.034], [8.977, 1.786, 14.156], [8.897, 2.627, 17.395], [4.506, 4.792, 15.165], [10.414, 0.732, 19.006], [1.191, 6.083, 16.351], [6.878, 7.579, 16.772], [2.138, 2.252, 16.092], [2.331, 7.377, 12.531], [8.954, 0.706, 16.209], [0.674, 1.43, 12.998]]}, "structure_after_r2SCAN": {"cell_angstrom": [10.5, 10.5, 30.0], "elements": "Si Si O O O O Si Si O Si Si Si O O Si O O O O O Si Si Si O Si Si O O Si Si O Si O O O O O Si Si O O O O O O O O O O O Si O Si O O O Si O O O Si O O O O O O O O Si Si O O O O O O O O Hf Hf O Hf Hf O O Hf O O Hf Hf O O O Hf O O O O O O O Hf O O Hf Hf Hf Hf O O Hf Hf O O O Hf Hf O O O O O O Hf O O Hf Hf O O O O Hf O O Hf O O O Hf O Hf O O O Mo O O O Nd O O O O O O O O Nd O Nd Nd Mo O Nd Nd", "tags": "01010001011101111101010101100000111011110001101110110101101000011001101012222211222222211221121212121111111222211221222111212212121221111122111111111111111111111111111", "positions_angstrom": [[0.085, 1.847, 6.393], [0.984, 8.035, 9.308], [5.733, 1.923, 9.055], [2.994, 5.008, 11.852], [9.48, 2.924, 5.762], [9.494, 8.159, 6.333], [8.336, 3.964, 6.388], [9.022, 8.183, 14.413], [6.788, 7.422, 6.103], [3.239, 3.452, 11.477], [6.793, 1.234, 10.041], [2.324, 8.897, 12.018], [6.843, 3.628, 5.814], [6.022, 8.322, 12.031], [5.231, 9.029, 10.816], [1.87, 5.417, 14.194], [3.694, 9.4, 11.292], [9.51, 8.987, 13.058], [8.656, 5.58, 6.284], [8.872, 8.469, 10.57], [0.212, 9.227, 6.684], [9.65, 4.708, 11.225], [4.4, 2.756, 8.66], [8.998, 3.78, 12.359], [8.275, 7.118, 6.765], [8.9, 7.071, 9.752], [0.976, 8.76, 10.846], [4.267, 8.167, 5.321], [3.259, 9.254, 6.072], [3.869, 7.798, 8.44], [1.657, 8.867, 5.96], [5.261, 3.991, 6.075], [6.767, 3.167, 13.744], [8.545, 5.801, 10.681], [10.225, 7.264, 14.857], [4.216, 2.88, 5.45], [5.102, 6.526, 13.858], [5.819, 2.204, 12.813], [6.053, 7.742, 13.537], [3.717, 3.388, 9.937], [1.594, 2.156, 5.844], [10.28, 0.24, 6.197], [2.362, 7.375, 8.868], [4.929, 7.957, 9.639], [8.501, 9.171, 15.63], [8.092, 7.309, 8.385], [8.282, 1.561, 9.447], [1.941, 2.582, 11.661], [7.6, 7.4, 14.019], [3.715, 9.208, 7.642], [8.406, 3.338, 13.794], [9.966, 0.391, 11.34], [5.203, 6.975, 6.0], [-0.391, 8.032, 18.804], [8.313, 3.641, 7.969], [6.205, 10.201, 10.238], [9.828, 9.355, 11.523], [0.012, 2.103, 7.994], [10.451, 6.817, 9.32], [4.516, 6.73, 7.44], [3.172, 1.799, 6.121], [5.078, 5.465, 5.375], [3.427, 1.845, 7.732], [0.41, 5.511, 11.87], [9.978, 3.686, 10.006], [3.462, 0.288, 5.564], [4.916, 3.97, 7.687], [4.514, 3.075, 12.447], [6.718, 1.87, 11.524], [9.313, 2.744, 8.862], [1.833, 5.817, 12.629], [0.502, 9.185, 8.302], [7.594, 9.645, 20.845], [3.693, 4.486, 22.641], [1.216, 2.731, 24.398], [4.025, 6.236, 24.452], [9.275, 2.729, 24.453], [1.216, 6.234, 24.399], [2.092, 4.551, 18.781], [7.769, 4.572, 16.652], [2.582, 9.733, 22.925], [6.465, 9.735, 24.397], [5.17, 7.982, 24.027], [-0.082, 4.478, 24.028], [3.692, 0.984, 22.641], [1.165, 7.984, 22.44], [-0.082, 7.98, 24.027], [5.642, 8.937, 14.62], [0.852, 3.397, 16.381], [-0.079, 0.979, 24.028], [7.833, 9.732, 22.925], [6.05, 5.377, 16.299], [2.336, 6.23, 20.744], [8.945, 0.98, 22.64], [3.34, 2.858, 18.882], [6.415, 7.98, 22.44], [0.898, 0.782, 15.651], [1.216, 9.731, 24.398], [8.759, 6.219, 17.071], [6.467, 6.235, 24.4], [7.576, 6.261, 20.765], [2.315, 9.808, 20.678], [6.199, 4.675, 20.355], [-0.165, 6.287, 20.615], [7.31, 2.748, 20.692], [8.924, 6.306, 19.164], [0.875, 4.504, 20.354], [2.581, 6.235, 22.926], [5.168, 0.982, 24.028], [4.024, 9.732, 24.452], [6.463, 2.731, 24.397], [1.075, 8.006, 20.31], [8.924, 9.674, 19.309], [9.276, 6.23, 24.45], [1.165, 4.482, 22.442], [3.64, 0.544, 15.906], [7.832, 2.729, 22.926], [7.832, 6.23, 22.925], [4.022, 2.736, 24.453], [5.105, 9.63, 20.268], [2.356, 2.719, 20.741], [4.689, 4.336, 19.118], [8.943, 4.478, 22.641], [6.536, 1.331, 15.854], [2.582, 2.735, 22.925], [6.415, 0.982, 22.441], [-0.21, 2.632, 20.546], [5.167, 4.484, 24.029], [8.79, 2.661, 19.159], [6.412, 4.484, 22.442], [7.439, 4.632, 18.786], [1.165, 0.985, 22.44], [8.943, 7.981, 22.638], [6.117, 7.926, 20.257], [9.91, 4.483, 18.894], [2.332, 7.894, 18.74], [6.251, 0.807, 20.341], [2.138, 1.193, 18.49], [3.694, 7.984, 22.639], [9.275, 9.73, 24.452], [1.014, 0.956, 20.242], [3.081, 5.997, 16.802], [3.515, 6.197, 18.867], [4.772, 1.534, 19.307], [5.024, 7.563, 18.442], [7.578, 0.783, 18.869], [5.318, 0.174, 15.435], [8.744, 4.442, 14.906], [3.517, 2.974, 16.842], [5.004, 6.297, 20.607], [3.671, 9.803, 18.48], [2.49, 2.653, 14.384], [-0.18, 9.771, 20.68], [5.325, 0.882, 13.61], [7.588, 8.049, 18.79], [5.588, 9.743, 17.02], [1.802, 9.94, 13.051], [9.13, 1.932, 14.15], [8.474, 2.768, 17.195], [4.118, 4.91, 15.083], [9.994, 0.862, 18.639], [0.764, 5.836, 16.19], [6.61, 7.686, 16.634], [2.041, 2.166, 15.979], [2.314, 7.361, 12.46], [9.084, 0.863, 16.166], [0.689, 1.374, 12.978]]}, "notes_on_the_results": {"known_limit": "Where our DFT code holds a lanthanide's 4f shell in the core, it uses pslibrary's PAW files with an added f projector. That projector was set by agreement with VASP, so a repeat in VASP isn't wholly independent. "}, "run_times": ["melt and quench of 2 cells with the learned potential PET-MAD, 64 runs (167 atoms): 3,159 to 6,174 s each on 4 vCPUs (AMD EPYC).", "r²SCAN relaxation in our DFT code, 128 runs (167 atoms): 173 to 892 s each on 16 vCPUs (AMD EPYC, Intel Xeon).", "HSE06 single point in our DFT code, 4 runs (167 atoms): 528 to 905 s each on 16 vCPUs (AMD EPYC)."]}